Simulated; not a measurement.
{"film": "amorphous In–Ga oxide (In:Ga = 1:5)", "defect": "one H in an oxygen vacancy", "method": "Plane-wave PAW DFT in VASP 6.6.1, with the potentials In_d, Ga_d_GW, Zn, O and H, at 450 eV, in a periodic amorphous cell of about 72 metal atoms, made self-consistent at the one k-point (¼, ¼, ¼). Each run begins with a rough one in PBEsol, which in a charged cell gives a BRMIX warning, as it starts from neutral atoms. Every run is a single point at a structure that r²SCAN relaxed in our DFT code, in a cell that a learned potential had quenched. A defect's structure is a minimum from a search about one site. It needn't be the lowest there, nor its charge the stable one. The cell has one defect for about 100 O, and a uniform background cancels any charge. Its O are matched to the perfect film's by the least movement, which also names any vacant site, and a distance from the defect is from the nearest of that site and its H. r²SCAN and LAK are meta-GGAs, and HSE06 is a screened hybrid. A shift is a core electron's binding energy, as XPS sees it, less its element's mean in the perfect cell. An initial-state shift has no hole, and is that of the depth of r²SCAN's 1s level, for the metals too. A shift with the hole comes from the cost in total energy of taking an electron from one atom's O 1s, In 3d, Ga 2p or Zn 2p shell and out of the cell, while the valence electrons relax, without spin, and the atoms and the other core electrons are held. That cost less the 1s level's depth is set against its mean over eight O, or two atoms of that metal, drawn at random from the perfect cell, and the difference is added to the initial-state shift. A defect's cell is aligned with the perfect one on the levels of the half of the atoms that lie furthest from the defect. The atoms described are any hydroxyl's O, the nearest metal to any H on metal and, where electrons are trapped, the nearby metal or pair of metals whose spheres gain most s electrons in r²SCAN. Beside an H, those must also match the metals that hold the electrons in our DFT code. If that leaves no O or no metal, the most changed one is added, which is that within 4 Å whose 1s level the defect moves most, up or down. In, Ga and Zn count as bonded to O within 2.65, 2.35 and 2.5 Å, and to H within 2.45, 2.2 and 2.25, and H to O within 1.3.", "film's_making": "The film is modelled by 8 cubic, periodic and stoichiometric cells of 180 atoms, with no surface and no hydrogen of their own. A learned potential cooled each from a melt, at 10 K/ps from 1,900 to 700 K, at no pressure. r²SCAN relaxed the cells to zero pressure, though a cube keeps a shear stress of about 1 GPa, and aged them: it put a vacancy (neutral, and +2) or a proton at each O, or a hydride beside each metal atom, relaxed, undid that and relaxed again, and kept any form that was over 0.04 eV lower with no O–O or metal–metal bond. A wider search can still find lower ones. A sputtered or ALD film isn't made so, and its structure may differ.", "known_errors": "An initial-state shift can have the wrong sign beside a defect: in our first 450 or so defects, r²SCAN's hole added 0.4 to 1.0 eV at a hydroxyl, and took 0.3 to 1.0 eV from a metal with trapped electrons, 0.2 ± 0.1 from a hydride's metal and 0.1 ± 0.2 from an O beside a vacancy. Beside a charged defect that was alone, with no free carriers, the shifts would be roughly 0.2 eV higher for each positive charge and lower for each negative one, which can be 100% of them, and that isn't added. The few drawn atoms leave the zero of the shifts with a hole unsure by about 0.04 eV, or 8% of a shift of 0.5 eV. In five defects' cells, a cutoff of 600 eV or four k-points moved r²SCAN's shifts by at most 0.01 eV, or 2% of their mean size. Between gases, such shifts were within about 5% of those of PySCF with all electrons, though each metal had only two or three gases. No larger cell was tried, and no second code has repeated a film.", "lab_check": "Against hydroxyls' measured O 1s shifts in eight crystalline hydroxides and oxyhydroxides, r²SCAN's were 14% (0.16 eV) off on average, mostly too small, which passes our bar of 25%. LAK's and HSE06's were 12% off. In amorphous InGaZnO₄, ZnGa₂O₄ and ZnAl₂O₄, seven separations of O 1s from a metal's line, less the same in that metal's own oxide, were 92% (0.23 eV) off in r²SCAN, which misses that bar, though the sources themselves scatter by 0.1 to 0.3 eV. The shifts of metal–metal bonds in GaSe and InSe had the right sign and were 33% too small, but are too few for a test. No shift at a vacancy or a hydride was checked.", "series": "XPS shifts: single H atoms in oxygen vacancies in amorphous In–Ga oxide (In:Ga = 1:5)", "cell": {"name": "cell 3, site 167", "atoms_with_no_defect": "In12 Ga60 O108", "side_Å": 13.06, "film's_density_g/cm³": 5.5}, "charge": "−1", "hydrogen_is": "H on metal", "metals_about_the_vacant_site_in_the_perfect_film": "Ga3", "atoms_within_4_Å_of_the_defect_or_described_below,_by_their_numbers_in_this_cell,_xyz_in_Å": "the vacant site: 0.72 0.15 -0.71; H 179: 0.00 0.00 0.00; O 158: 1.07 1.17 -1.65; Ga 42: 0.99 -0.94 0.72; Ga 52: -0.64 0.47 -1.75; Ga 35: 2.77 0.78 -1.15; O 89: 2.75 -0.25 0.53; O 169: -2.17 -1.12 0.27; O 124: 0.00 -1.06 2.32; O 175: -2.03 1.36 -0.80; O 149: -0.85 -1.30 -2.40; O 72: -0.07 2.58 0.98; O 98: 0.76 -2.66 0.06; Ga 32: -1.87 -0.74 2.01; Ga 25: -1.85 2.24 0.85; O 141: 3.27 -0.78 -2.10; In 2: 0.92 3.38 -0.67; O 166: 2.89 2.55 -0.25; O 93: -0.90 1.55 -3.28; Ga 65: -0.01 -3.05 -1.67; O 135: 1.10 -0.20 -4.09; O 102: -2.57 1.02 2.06; O 96: 1.46 -2.71 -2.85; Ga 69: 2.50 -1.33 -3.67; Ga 17: 0.30 3.04 -3.15; Ga 48: -2.68 -2.79 -0.15; Ga 28: -0.44 -1.18 -4.20", "about_this_form": ["Its H is bonded as at charge +1, and metals nearby trap the two further electrons. Except in Ga-rich films with no In, such forms nearly always lie over their site's form at +1 in HSE06, even with the Fermi level at the conduction edge."], "atoms": [{"line": "O 1s of atom 89", "is": "the most changed O within 4 Å", "neighbours_(and_how_many_O_each_metal_has)": "Ga at 1.90 Å (4 O), Ga at 1.90 Å (3 O), Ga at 1.97 Å (5 O)", "from_the_defect_Å": 2.42, "in_the_perfect_film": "Ga at 1.79 Å (4 O), Ga at 1.80 Å (4 O)", "moved_from_there_Å": 0.44, "initial-state_shift_in_r²SCAN_eV": 0.53, "of_which_the_change_from_the_perfect_film_eV": 1.32, "shift_with_the_hole_eV": {"r²SCAN": 0.44, "LAK": 0.46, "HSE06": 0.45}}, {"line": "Ga 2p of atom 42", "is": "the nearest metal to an H on metal", "neighbours": "O at 1.86, 1.89 and 1.90 Å; H at 1.54 Å; nearest metal Ga at 3.09 Å", "from_the_defect_Å": 1.54, "in_the_perfect_film": "O at 1.79, 1.85, 1.86 and 1.91 Å; nearest metal Ga at 3.04 Å", "moved_from_there_Å": 0.23, "initial-state_shift_in_r²SCAN_eV": 0.38, "of_which_the_change_from_the_perfect_film_eV": 0.53, "shift_with_the_hole_eV": {"r²SCAN": 0.26, "LAK": 0.22, "HSE06": 0.26}}, {"line": "In 3d of atom 2", "is": "a metal with a share of the trapped electrons", "neighbours": "O at 2.09, 2.18, 2.23 and 2.42 Å; nearest metal Ga at 2.58 Å", "from_the_defect_Å": 3.24, "in_the_perfect_film": "O at 2.11, 2.14, 2.14, 2.18, 2.22 and 2.23 Å; nearest metal Ga at 3.15 Å", "moved_from_there_Å": 0.81, "s_electrons_gained_in_r²SCAN": 0.16, "initial-state_shift_in_r²SCAN_eV": 0.13, "of_which_the_change_from_the_perfect_film_eV": 0.5, "shift_with_the_hole_eV": {"r²SCAN": -0.28, "LAK": -0.3, "HSE06": -0.32}}, {"line": "Ga 2p of atom 17", "is": "a metal with a share of the trapped electrons", "neighbours": "O at 1.89, 1.89 and 1.91 Å; nearest metal In at 2.58 Å", "from_the_defect_Å": 3.81, "in_the_perfect_film": "O at 1.78, 1.84, 1.87 and 1.87 Å; nearest metal Ga at 3.00 Å", "moved_from_there_Å": 0.39, "s_electrons_gained_in_r²SCAN": 0.08, "initial-state_shift_in_r²SCAN_eV": -0.42, "of_which_the_change_from_the_perfect_film_eV": 0.04, "shift_with_the_hole_eV": {"r²SCAN": -0.92, "LAK": -1.01, "HSE06": -0.98}}], "other_atoms_within_4_Å": {"columns": "the atom (and its neighbours), its distance from the defect in Å, its initial-state shift in r²SCAN, and the change in that from the perfect film, in eV", "rows": ["O 158 (InGa2) 1.44 -0.89 -0.47", "Ga 52 (4 O and 1 H, was 5 O) 1.75 -0.06 -0.09", "Ga 35 (5 O) 2.19 -0.18 -0.35", "O 169 (Ga2, was Ga3) 2.46 -1.16 -1.01", "O 124 (Ga3) 2.55 0.51 -0.05", "O 175 (Ga3) 2.57 0.14 -0.01", "O 149 (Ga3) 2.72 0.23 0.18", "O 72 (In2Ga) 2.76 -0.33 0.21", "O 98 (Ga3) 2.77 0.34 0.17", "Ga 32 (4 O) 2.84 -0.16 -0.36", "Ga 25 (4 O) 3.02 -0.23 0.04", "O 141 (Ga3) 3.05 -0.20 0.01", "O 166 (In2Ga2) 3.27 0.26 0.46", "O 93 (InGa2) 3.35 -0.60 -0.31", "Ga 65 (5 O) 3.42 0.24 0.12", "O 135 (Ga3) 3.42 -0.39 -0.23", "O 102 (Ga3) 3.45 0.39 -0.03", "O 96 (Ga3) 3.65 -0.46 0.04", "Ga 69 (5 O) 3.76 -0.31 -0.09", "Ga 48 (4 O) 3.87 -0.67 -0.35", "Ga 28 (4 O) 3.92 0.11 0.05"]}, "initial-state_shifts_in_r²SCAN_of_the_cell's_107_O": {"mean_change_from_the_perfect_film_of_the_14_within_4_Å_eV": 0.02, "greatest_eV": {"here": 0.9, "at_the_same_sites_in_the_perfect_film": 0.94}, "number_over_+0.8_eV": {"here": 3, "at_the_same_sites_in_the_perfect_film": 2}}, "rough_addition_to_the_shifts_beside_the_defect_if_it_were_alone,_with_no_background_or_free_carriers,_as_a_point_charge_in_the_film's_calculated_static_permittivity_eV": -0.22, "mean_seconds_for_one_hole_on_16_vCPUs,_with_the_last_two_starting_from_r²SCAN's_orbitals": {"the start in PBEsol": 290, "r²SCAN": 337, "LAK": 457, "HSE06": 2779}, "run_times": ["r²SCAN ground state, with core levels and field gradients, in VASP, 2 runs (180 atoms): 642 to 717 s each on 16 vCPUs (Intel Xeon).", "single points with a core hole in r²SCAN, then LAK, then HSE06, in VASP, 4 runs (180 atoms): 2,932 to 5,702 s each on 16 vCPUs (AMD EPYC, Intel Xeon).", "LAK ground state, with core levels and field gradients, in VASP (180 atoms): 768 s on 16 vCPUs (AMD EPYC).", "HSE06 ground state, with core levels and field gradients, in VASP (180 atoms): 4,242 s on 16 vCPUs (AMD EPYC)."]}